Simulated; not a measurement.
{"formula": "Ba(BrO3)2", "space_group": "Fdd2", "property": "electric field gradients and quadrupole couplings", "method": {"name": "r²SCAN", "program": "dft", "known_error": "In our tests on 74 crystals, 83 quadrupole couplings of various elements lay typically 10% from the measured ones, and within 25% four times in five, though small ones can be far off."}, "notes": ["The gradients are for atoms at rest. Vzz is the tensor's principal value of largest size. A coupling is the size of eQVzz/h, for the isotope's tabulated quadrupole moment Q (Stone, IAEA, INDC(NDS)-0833, 2021). A site's number counts its element's sites in the structure's order.", "The remaining notes are on the crystal's structure and ground state.", "A real form can lie above another if it is made at high pressure or temperature. DFT can also misrank two forms, as r²SCAN puts rutile above anatase, and hcp Co above bcc.", "The gap in r²SCAN is typically 20 to 30% too narrow, by our tests."], "values": {"sites": {"Ba": {"Vzz_1e21_V_per_m2": 5.85, "asymmetry": 0.03, "isotope": "137Ba", "quadrupole_coupling_size_MHz": 33.4, "highest_NQR_line_MHz": 16.7}, "Br": {"Vzz_1e21_V_per_m2": -45.3, "asymmetry": 0.04, "Vzz_axis": "at 65° to its shortest bond (to O)", "isotope": "79Br", "quadrupole_coupling_size_MHz": 338, "highest_NQR_line_MHz": 169}, "O1": {"Vzz_1e21_V_per_m2": 19.2, "asymmetry": 0.1, "isotope": "17O", "quadrupole_coupling_size_MHz": 11.9, "highest_NQR_line_MHz": 3.56}, "O2": {"Vzz_1e21_V_per_m2": 19.2, "asymmetry": 0.11, "isotope": "17O", "quadrupole_coupling_size_MHz": 11.9, "highest_NQR_line_MHz": 3.56}, "O3": {"Vzz_1e21_V_per_m2": 19.0, "asymmetry": 0.14, "isotope": "17O", "quadrupole_coupling_size_MHz": 11.7, "highest_NQR_line_MHz": 3.51}}}, "structure": {"cell": {"a": 12.192, "b": 13.639, "c": 7.847}, "sites": [["Ba", "8a", 0, 0, 0], ["Br", "16b", 0.0549, 0.2298, 0.6935], ["O", "16b", 0.023, 0.3672, 0.235], ["O", "16b", 0.0386, 0.1916, 0.1206], ["O", "16b", 0.1241, 0.4476, 0.7738]], "relaxed_in": "r²SCAN", "starting_structure": "a calculated one from the Materials Project"}, "ground_state": {"method": "r²SCAN", "program": "dft", "energy_above_hull_meV_per_atom": 131, "magnetic_order": "none"}, "notes_on_the_results": {"notes": ["Among the atoms of Br, Vzz lies along 4 different directions.", "By Löwdin's projections, Br's p orbital along the axis of Vzz holds 1.36 electrons, and the two across it 0.95 each on average. These counts move charge from anions to cations, so they compare only between sites with like neighbours, and to about 0.03 electron. In our tests such counts followed large changes of a gradient, but not always those of about 10%.", "The remaining notes are on the crystal's structure and ground state.", "Another structure of this formula, a measured one (COD 7222997) in space group C2/c, lies 12 meV per atom below the crystal."]}, "run_times": {"this_property": ["r²SCAN single point with electric field gradients (18 atoms, 5×5×5 k-mesh): 27 s on 4 vCPUs (AMD EPYC).", "r²SCAN single point (18 atoms, 5×5×5 k-mesh): 29 s on 4 vCPUs (AMD EPYC).", "Together these used 3.7 vCPU-minutes."]}}